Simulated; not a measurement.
{"formula": "Fe5Ga", "space_group": "Cmmm", "property": "phonon spectrum", "method": {"name": "harmonic phonons by finite displacements in r²SCAN", "program": "The DFT code for the forces and phonopy 4.13 for the interpolation, with our own scripts for the force constants and sums", "known_error": "In our tests on crystals that r²SCAN makes magnetic metals, the highest optical frequency at Γ, without any longitudinal shift, was typically 4% from the measured one and at worst 19% (12 crystals), but it gave a stable ferromagnet (hcp Co) a large imaginary mode in two programs."}, "notes": ["The force constants are from frozen waves at 21 distinct wavevectors, on a superlattice that is at least 12 Å across.", "The electrons are smeared by 0.15 eV, which weakens any anomaly that comes from the Fermi surface.", "The sums over the modes are given whether or not the crystal survives to each temperature, and leave out anharmonicity, thermal expansion, the electrons' part and the spins' part.", "The k-points can move a metal's low modes far: in our tests a denser mesh raised one by half in one metal, and made a large imaginary one real in another.", "An instability that the Fermi surface causes between the calculated wavevectors could be missed, as could a weak one to a uniform strain.", "The Debye temperature is that of a Debye spectrum with the same mean frequency, and can lie far from the usual one, which rests on the sound waves.", "The dispersion's lines are in the reciprocal axes of the conventional cell, and run from Γ up to the wave that doubles the primitive cell. A point with * is interpolated, which is least sure for the lowest branches, and can make a real mode imaginary.", "Wavevectors q are in the reciprocal axes of the conventional cell. After ≡ comes the shortest equivalent one.", "The remaining notes are on the crystal's structure and ground state.", "r²SCAN puts the magnetic metals Cr, Fe and Co too low in energy beside many of their compounds, so one that has been made can seem unstable, most of all where that element is among its competing phases.", "r²SCAN can give a metal moments that are too large, or that the real one lacks, and can choose the wrong order."], "structure": {"cell": {"a": 3.978, "b": 11.902, "c": 3.063}, "sites": [["Fe", "2a", 0, 0, 0], ["Fe", "4i", 0, 0.329, 0], ["Fe", "4j", 0, 0.1637, 0.5], ["Ga", "2c", 0.5, 0, 0.5]], "relaxed_in": "r²SCAN", "starting_structure": "a calculated one from the Alexandria database"}, "values": {"has_imaginary_modes": false, "highest_frequency_cm-1": 307, "optical_frequencies_at_gamma_cm-1": [107, 127, 148, 184, 185, 209, 248, 249, 252, 270, 273, 279, 283, 300, 301], "frequencies_at_zone_boundary_cm-1": {"q = (1, 0, 0) ≡ (0, 1, 0)": [38, 68, 96, 118, 128, 145, 150, 160, 204, 239, 246, 265, 271, 278, 281, 285, 294, 301], "q = (1/2, 1/2, 1/2)": [94, 110, 130, 132, 156, 163, 202, 209, 213, 214, 223, 232, 271, 275, 279, 284, 305, 307], "q = (1/2, 1/2, 0)": [105, 108, 159, 161, 187, 190, 202, 204, 212, 216, 226, 232, 243, 243, 248, 264, 283, 284], "q = (1, 0, 1/2) ≡ (0, 1, 1/2)": [135, 140, 147, 172, 190, 192, 193, 204, 213, 222, 223, 224, 235, 238, 260, 263, 278, 280], "q = (0, 0, 1/2)": [138, 156, 162, 174, 182, 192, 201, 202, 205, 208, 217, 221, 232, 241, 263, 264, 276, 278]}, "dispersion_cm-1": {"(ζ, 0, 0)": {"ζ = 0": [0, 0, 0, 107, 127, 148, 184, 185, 209, 248, 249, 252, 270, 273, 279, 283, 300, 301], "ζ = 1/4*": [39, 81, 120, 141, 143, 164, 192, 198, 202, 232, 235, 249, 258, 264, 274, 282, 288, 288], "ζ = 1/2": [86, 135, 152, 174, 174, 187, 189, 208, 210, 229, 230, 232, 232, 243, 253, 265, 278, 288], "ζ = 3/4*": [111, 120, 123, 123, 141, 159, 160, 183, 198, 233, 242, 250, 268, 269, 270, 280, 283, 290], "ζ = 1": [38, 68, 96, 118, 128, 145, 150, 160, 204, 239, 246, 265, 271, 278, 281, 285, 294, 301]}, "(0, ζ, 0)": {"ζ = 0": [0, 0, 0, 107, 127, 148, 184, 185, 209, 248, 249, 252, 270, 273, 279, 283, 300, 301], "ζ = 1/4*": [10, 27, 41, 100, 132, 145, 170, 196, 214, 237, 244, 259, 270, 278, 280, 281, 300, 300], "ζ = 1/2": [20, 54, 81, 88, 138, 139, 153, 202, 214, 227, 240, 267, 271, 276, 280, 286, 296, 300], "ζ = 3/4*": [32, 75, 79, 118, 131, 133, 143, 187, 204, 239, 240, 269, 271, 275, 279, 290, 292, 301], "ζ = 1": [38, 68, 96, 118, 128, 145, 150, 160, 204, 239, 246, 265, 271, 278, 281, 285, 294, 301]}, "(0, 0, ζ)": {"ζ = 0": [0, 0, 0, 107, 127, 148, 184, 185, 209, 248, 249, 252, 270, 273, 279, 283, 300, 301], "ζ = 1/8*": [53, 54, 63, 118, 138, 149, 178, 180, 205, 249, 252, 254, 265, 275, 278, 278, 293, 295], "ζ = 1/4": [101, 105, 124, 144, 151, 162, 170, 173, 190, 250, 253, 258, 260, 263, 266, 274, 279, 282], "ζ = 3/8*": [132, 150, 154, 161, 173, 175, 177, 187, 187, 225, 238, 245, 246, 258, 259, 267, 270, 281], "ζ = 1/2": [138, 156, 162, 174, 182, 192, 201, 202, 205, 208, 217, 221, 232, 241, 263, 264, 276, 278]}}, "density_of_states": {"bin_width_cm-1": 20, "percent_of_modes": [0, 0, 1, 1, 3, 5, 7, 8, 8, 9, 10, 11, 10, 14, 12, 1]}, "mean_frequency_cm-1": 208, "mean_frequency_by_element_cm-1": {"Fe": 213, "Ga": 180}, "debye_temperature_of_the_mean_frequency_K": 399, "widest_gap_cm-1": 0, "zero_point_energy_meV_per_atom": 38.6, "vibrational_free_energy_meV_per_atom": {"50 K": 38, "100 K": 36, "200 K": 23, "298 K": -1, "600 K": -115, "1000 K": -326}, "vibrational_entropy_J_per_K_mol_atoms": {"50 K": 1.4, "100 K": 6.9, "200 K": 18.7, "298 K": 27.4, "600 K": 44.0, "1000 K": 56.6}, "isochoric_heat_capacity_J_per_K_mol_atoms": {"50 K": 3.8, "100 K": 12.7, "200 K": 20.6, "298 K": 22.8, "600 K": 24.4, "1000 K": 24.7}, "isochoric_specific_heat_at_298_K_J_per_g_K": 0.392, "mean_on_site_force_constant_N_per_m": {"Fe": 162, "Ga": 151}, "rms_displacement_along_one_axis_at_298_K_Å": {"Fe": 0.072, "Ga": 0.076}, "rms_displacement_along_one_axis_at_0_K_Å": {"Fe": 0.04, "Ga": 0.04}, "rms_displacement_by_axis_at_298_K_Å": {"Fe": {"a": 0.071, "b": 0.071, "c": 0.072}, "Ga": {"a": 0.072, "b": 0.078, "c": 0.077}}}, "ground_state": {"method": "r²SCAN", "program": "dft", "energy_above_hull_meV_per_atom": 23, "magnetic_order": "ferromagnetic"}, "notes_on_the_results": {"notes": ["The zone's boundary is listed only where a wave doubles the cell. The softest mode there has 100% of its kinetic energy on Fe, and moves the atoms mostly along a. Fe moves furthest.", "The spectrum has no gap wider than 6 cm⁻¹.", "The forces are those of its calculated ferromagnetic order at 0 K.", "The remaining notes are on the crystal's structure and ground state.", "The crystal lies 23 meV per atom above another structure of this formula, one built by analogy with a form of Fe₄GaAl, in space group C2/m."]}, "run_times": {"this_property": ["r²SCAN single point, 105 runs (spin-polarised): from 13 s (6 atoms, 1,536 k-points) to 8.3 min (24 atoms, 384 k-points) on 16 vCPUs, summing to 5.5 h.", "phonopy, phonon spectrum and thermal properties from given force constants (6 atoms): 2 s on 4 vCPUs (Intel Xeon).", "phonopy, phonon density of states from given force constants (6 atoms): 2 s on 4 vCPUs (Intel Xeon).", "phonopy, phonon dispersion from given force constants (6 atoms): 1 s on 4 vCPUs (Intel Xeon).", "Together these used 88 vCPU-hours."]}}